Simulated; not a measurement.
{"formula": "Ba2Pd5Zn12", "space_group": "R-3m", "property": "optical response and colour of a metal", "method": {"name": "r²SCAN", "program": "dft", "known_error": "In our tests on 21 metals, its reflectance near 633 nm missed the measured one by 4 percentage points in the median, but by 19 to 28 in copper, TiN and AuAl₂, and in an earlier test by 38 in VN."}, "notes": ["The spectrum is that of independent particles, without local fields or spin–orbit coupling. The free electrons' damping isn't calculated, but taken as 0.1 eV. The transitions between bands are smeared by 0.1 eV, and their lifetimes, which would smooth peaks and dips, are left out.", "A reflectance is a flat surface's at normal incidence, and the colour is that of its mirror reflection in daylight. They and ε are means over polarisations. The film is free-standing and has that mean ε, and the sunlight is AM1.5G. The sphere is far smaller than the wavelength, and a value for a range is a mean over photon energy.", "The lowest plasmon is taken as the first energy at which ε₁ rises through zero with an ε₂ under 2, or under 5 if that zero is sharp. The strongest peak of energy loss can lie far higher. Over 8 eV ε₁ often grazes zero, so the plasmon can be many eV wide, and another zero could have counted. Its energy hasn't been tested against measurement."], "values": {"unscreened_plasma_energy_of_free_electrons_eV": 3.69, "least_unscreened_plasma_energy_over_polarisations_eV": 3.23, "polarisation_of_plasmon_and_onset": "along c", "lowest_plasmon_eV": 10.97, "interband_onset_eV": null, "reflectance_percent": {"450 nm": 55, "550 nm": 62, "633 nm": 68, "650 nm": 69}, "permittivity_at_633_nm": {"ε1": -12, "ε2": 15}, "interband_ε2": {"0.5 eV": 92, "0.75 eV": 66, "1 eV": 48, "1.25 eV": 35, "1.5 eV": 27, "2 eV": 14, "3 eV": 8.3, "5 eV": 4.8}, "plasmonic_quality_−ε1/ε2_at_633_nm": 0.83, "colour_CIELAB": {"L*": 84, "a*": 1, "b*": 7, "C*": 7}, "sunlight_absorbed_by_an_opaque_piece_percent": 32, "daylight_through_a_10_nm_film_percent": 32, "width_of_hyperbolic_range_eV": 0.0, "absorption_of_a_small_sphere_in_water_um2_per_um3": {"400 to 700 nm": 23, "700 to 1350 nm": 3.8}, "mean_interband_ε2_from_800_to_2500_nm": 51}, "structure": {"cell": {"a": 9.473, "c": 13.078}, "sites": [["Ba", "6c", 0, 0, 0.3503], ["Pd", "6c", 0, 0, 0.1047], ["Pd", "9d", 0.5, 0, 0.5], ["Zn", "18f", 0.2746, 0, 0], ["Zn", "18h", 0.152, 0.848, 0.1774]], "relaxed_in": "r²SCAN", "starting_structure": "a calculated one from the Alexandria database"}, "ground_state": {"method": "r²SCAN", "program": "dft", "energy_above_hull_meV_per_atom": 87, "magnetic_order": "none"}, "notes_on_the_results": {"notes": ["The free electrons' plasma energy is 3.69 eV (3.2 across c and 4.5 along c). The plasmon is given for light polarised along c, where the crystal conducts best. With the transitions between bands, the lowest plasmon lies at 10.97 eV, where that polarisation's ε₁ rises through zero and ε₂, with the free electrons' part, is 1.4.", "For light polarised along c, the ε₂ of the transitions between bands is already over 1 at 0.3 eV, the lowest energy that is looked at, so no onset is given. A clear window, in which it stays under 1 just above the plasmon, is looked for only where the plasmon lies under 5 eV.", "At 633 nm, depending on the polarisation, it reflects 66% across c and 74% along c, a contrast of 9 points by the unrounded values.", "The absorption of a small sphere of it in water has no strong, clear peak between 0.5 and 5 eV, but rises to 105 μm² per μm³ by 5 eV. The sphere's plasmon needs ε₁ near −3.5 and a small ε₂."]}, "run_times": {"this_property": ["r²SCAN single point with independent-particle optics (19 atoms, 196 k-points, 98-point k-mesh for the optics, 265 bands, k·p interpolation between the k-points): 3.3 min on 4 vCPUs (Intel Xeon)."]}}